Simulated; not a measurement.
{"material": "amorphous SiO₂/largely crystalline HfO₂ with an oxide layer of 75% P and 25% Ba", "family": "dipole layers between amorphous silica and largely crystalline hafnia", "design": {"dopant": "P", "codopant": "Ba", "share": 25}, "added_cations_1e14_per_cm2": {"Ba": 1.81, "P": 5.44}, "method": "Learned potentials made this structure. NEP89 quenched the two films, and PET-MAD relaxed them, and then, with every mass set to 25 u, melted the middle of the stack at 5000 K, held it at 3200 K for 4.5 ps, cooled it to 1400 K in 9 ps and then to 100 K, and relaxed it. r²SCAN at 500 eV (PAW, Γ point, dipole correction) then relaxed it for up to 12 steps, towards 0.12 eV/Å. Atoms tagged 0 stayed where the potentials put them, and those tagged 2 moved as one body. The undoped stacks' and crystalline oxides' values were calculated beforehand in the DFT code, with the same PAW files. A threshold shift is the vacuum step of a blank, which is the same stack with a layer of HfO₂, less this stack's. In trials with P alone, no chain of bonds joined the silica to the hafnia in 3 of 16 cells. The shift of such a cell is that of two separate faces with the oxide between them, and not of a bonded gate stack.", "check_against_measurements": "This method missed its check: for six elements, differences between mean shifts were 0.32 V off, where 0.25 was allowed and predicting no change gives 0.44. That supports a large change's direction, and not its size. The other quantities are unchecked. No measured shift was compared for Ba. No measured shift was compared for P.", "limits": "There is no silicon channel, gate metal or fixed charge, and the layer was put at the interface by hand. The potentials have no explicit long-range electrostatics. PET-MAD's energies favour large dipoles more than r²SCAN's do, so it probably exaggerates differences between layers. The slab's free faces can set its gap. The melt's height is fixed by an assumed volume for each oxide, which the added thickness mostly repeats.", "note": "This is one small glass. Its step scatters from glass to glass by 0.6 to 1.2 V, depending on the layer, so only the mean of many is a prediction. A state's shares are as the DFT code divides it among the atoms, and another division would give other shares.", "zero_of_the_shifts": "The blank only adds HfO₂ to HfO₂, which should shift nothing, yet its vacuum step lies 0.26 ± 0.05 V from that of the stack with no layer, for an unknown cause. So the zero of these shifts is unsure by about that much, and those from the blank were mostly more negative than the measured ones.", "threshold_shift_of_all_cells_V": {"mean": -0.817, "standard_error": 0.097, "cells": 127, "mean_from_the_stack_with_no_layer": -0.553}, "r2SCAN": {"vacuum_step_hafnia_less_silica_eV": -0.607, "slab_gap_eV": 4.233, "highest_filled_state_shares": {"Si": 0.0, "O": 0.96, "Hf": 0.04, "Ba": 0.0, "P": 0.0}, "lowest_empty_state_shares": {"Si": 0.0, "O": 0.39, "Hf": 0.6, "Ba": 0.0, "P": 0.01}, "threshold_shift_V": -1.234, "largest_force_left_eV_per_angstrom": 0.099, "dopants": {"Ba": {"effective_coordination_number": 4.94, "oxygen_bond_angstrom": 2.702, "share_of_its_oxygens_on_Si": 0.36, "share_of_its_oxygens_on_Hf": 0.36}, "P": {"effective_coordination_number": 3.93, "oxygen_bond_angstrom": 1.537, "share_of_its_oxygens_on_Si": 0.08, "share_of_its_oxygens_on_Hf": 0.75}}, "Si_O_Si_bridges": 45, "oxygens_on_one_Si": 6, "O_O_bonds": 0}, "structure_from_the_learned_potentials": {"cell_angstrom": [10.5, 10.5, 30.0], "elements": "Si O O O O Si Si O O O Si O Si O O Si Si O Si Si O O O O O O O Si O O Si O O O O O O O Si O Si Si O O Si O Si O O O O Si O O O O Si O O O Si O O Si O O Si O O Si Si Si O O O O Hf O O Hf Hf O O O O O Hf O O O O O Hf O O O Hf O O O O O O Hf O O Hf Hf Hf O O O O O Hf O O Hf Hf Hf O O Hf O O Hf O O O O Hf Hf O O Hf O Hf O Hf Hf O Hf Hf O O O O O O O O O O O Ba O O O P P Ba P P P O O P O O", "tags": "1111101001001000110101010100110100111100100110101001001000011110010110111121112112111211121211222122111121221212211111122222212121221122221222221111111111111111111111111", "positions_angstrom": [[9.392, 3.138, 12.363], [7.156, 7.632, 12.295], [2.813, 8.786, 10.758], [8.812, 9.501, 12.231], [8.694, 3.937, 13.589], [1.683, 9.349, 5.832], [9.084, 7.078, 9.43], [3.358, 4.165, 8.428], [4.925, 0.256, 5.59], [8.241, 8.433, 9.86], [9.61, 0.079, 6.016], [5.833, 0.377, 8.056], [3.538, 2.182, 11.412], [0.012, 7.313, 8.708], [5.95, 8.423, 5.26], [5.747, 9.278, 8.326], [8.237, 1.841, 9.959], [2.833, 3.556, 11.932], [7.364, 8.308, 6.104], [6.24, 0.988, 12.111], [2.105, 6.207, 7.675], [0.274, 3.888, 12.04], [8.967, 1.576, 5.838], [9.812, 1.574, 12.767], [4.511, 8.769, 7.381], [5.3, 8.761, 9.77], [7.072, 8.589, 7.688], [4.584, 9.181, 5.787], [9.443, 0.778, 10.316], [2.741, 0.814, 11.865], [1.116, 0.447, 8.137], [4.977, 2.037, 12.072], [8.209, 4.13, 6.528], [3.106, 8.949, 5.109], [8.194, 5.86, 15.654], [1.708, 5.913, 12.894], [6.904, 1.154, 10.59], [5.651, 9.926, 12.195], [8.014, 2.541, 6.76], [8.266, 6.064, 8.429], [8.433, 8.121, 11.468], [0.682, 6.831, 7.304], [0.907, 7.991, 6.225], [0.698, 9.962, 12.016], [5.745, 8.364, 12.548], [1.533, 2.036, 8.122], [9.774, 0.242, 11.82], [8.243, 2.182, 8.332], [1.686, 5.217, 10.261], [2.145, 10.183, 7.144], [6.48, 2.259, 6.353], [1.986, 10.119, 11.047], [10.131, 0.107, 7.574], [10.202, 5.732, 6.648], [7.117, 1.264, 13.38], [7.892, 6.78, 5.935], [8.597, 5.654, 6.879], [3.987, 2.076, 7.162], [8.492, 9.428, 5.697], [9.349, 6.781, 11.06], [1.636, 4.68, 11.813], [3.786, 6.554, 9.544], [8.554, 3.122, 10.951], [5.31, 1.259, 6.794], [0.48, 10.253, 5.138], [3.572, 2.042, 9.802], [3.064, 2.584, 8.36], [1.382, 10.493, 9.626], [4.654, 7.424, 11.846], [2.675, 5.5, 8.995], [4.09, 7.863, 10.409], [8.779, 4.35, 15.166], [3.718, 10.275, 21.201], [5.026, 4.108, 16.289], [2.038, 9.22, 23.077], [4.46, 7.721, 20.212], [5.491, 9.481, 20.656], [5.386, 8.133, 14.12], [9.036, 9.22, 23.076], [1.146, 8.521, 18.093], [2.011, 6.292, 20.712], [3.788, 8.894, 24.89], [1.368, 7.931, 19.97], [2.175, 8.131, 14.039], [9.2, 6.847, 19.793], [2.033, 1.248, 22.876], [0.988, 4.944, 17.095], [2.324, 5.211, 19.003], [0.012, 9.243, 16.511], [5.537, 3.969, 23.076], [5.668, 3.658, 20.011], [9.038, 3.972, 23.079], [5.681, 6.031, 20.584], [5.369, 9.737, 18.783], [3.786, 1.201, 24.83], [0.286, 6.454, 24.84], [3.788, 10.333, 23.359], [10.216, 4.43, 18.567], [7.287, 6.452, 24.835], [2.038, 3.972, 23.074], [7.626, 3.55, 15.984], [7.208, 10.453, 21.218], [3.272, 2.517, 21.029], [3.554, 3.655, 19.558], [0.29, 3.642, 24.889], [8.986, 9.346, 19.553], [5.536, 7.748, 24.466], [0.286, 10.335, 23.36], [6.622, 5.131, 16.902], [7.286, 3.642, 24.891], [0.252, 0.325, 21.241], [0.286, 8.896, 24.889], [9.034, 1.248, 22.879], [3.834, 5.238, 21.122], [4.803, 7.998, 18.033], [6.976, 7.881, 20.163], [1.486, 0.006, 18.796], [8.925, 0.758, 20.557], [9.368, 7.701, 16.02], [9.036, 7.748, 24.466], [9.038, 6.5, 22.882], [3.788, 6.452, 24.838], [5.536, 2.497, 24.465], [5.534, 1.247, 22.879], [0.286, 1.202, 24.832], [2.158, 0.941, 20.786], [7.285, 8.894, 24.89], [0.424, 5.156, 21.209], [5.534, 6.495, 22.882], [5.801, 6.982, 16.263], [9.037, 2.497, 24.465], [2.036, 7.749, 24.47], [7.538, 4.312, 18.604], [2.959, 8.208, 17.498], [0.287, 5.087, 23.367], [5.538, 9.219, 23.074], [3.788, 5.086, 23.364], [7.288, 1.201, 24.836], [9.228, 4.87, 20.162], [7.287, 5.084, 23.364], [2.035, 6.5, 22.885], [2.037, 2.497, 24.462], [7.288, 10.335, 23.362], [3.787, 3.643, 24.89], [1.922, 6.002, 15.42], [5.5, 6.024, 18.543], [4.002, 1.898, 15.569], [0.196, 6.841, 17.339], [2.56, 3.743, 16.599], [10.421, 7.081, 14.389], [6.849, 1.799, 18.639], [0.944, 1.522, 16.808], [7.396, 5.298, 21.213], [5.355, 9.307, 16.294], [1.943, 0.11, 14.813], [8.161, 2.849, 20.452], [9.837, 1.338, 18.786], [10.27, 4.22, 15.709], [0.784, 1.346, 18.268], [8.306, 7.992, 19.336], [6.71, 1.165, 15.869], [1.476, 6.814, 14.218], [3.903, 3.041, 16.547], [6.984, 3.064, 19.403], [7.574, 8.614, 15.276], [7.998, 7.778, 17.838], [6.1, 8.281, 15.463], [1.607, 2.328, 19.195], [4.187, 2.549, 17.996]]}, "structure_after_r2SCAN": {"cell_angstrom": [10.5, 10.5, 30.0], "elements": "Si O O O O Si Si O O O Si O Si O O Si Si O Si Si O O O O O O O Si O O Si O O O O O O O Si O Si Si O O Si O Si O O O O Si O O O O Si O O O Si O O Si O O Si O O Si Si Si O O O O Hf O O Hf Hf O O O O O Hf O O O O O Hf O O O Hf O O O O O O Hf O O Hf Hf Hf O O O O O Hf O O Hf Hf Hf O O Hf O O Hf O O O O Hf Hf O O Hf O Hf O Hf Hf O Hf Hf O O O O O O O O O O O Ba O O O P P Ba P P P O O P O O", "tags": "1111101001001000110101010100110100111100100110101001001000011110010110111121112112111211121211222122111121221212211111122222212121221122221222221111111111111111111111111", "positions_angstrom": [[9.475, 2.955, 12.276], [7.145, 7.481, 12.24], [2.82, 8.721, 10.671], [8.846, 9.345, 12.286], [8.813, 3.746, 13.505], [1.683, 9.349, 5.832], [9.099, 7.041, 9.434], [3.358, 4.165, 8.428], [4.925, 0.256, 5.59], [8.259, 8.386, 9.887], [9.61, 0.079, 6.016], [5.833, 0.377, 8.056], [3.584, 2.06, 11.371], [0.012, 7.313, 8.708], [5.95, 8.423, 5.26], [5.747, 9.278, 8.326], [8.226, 1.701, 9.92], [2.912, 3.45, 11.857], [7.364, 8.308, 6.104], [6.28, 0.847, 12.052], [2.105, 6.207, 7.675], [0.343, 3.706, 11.9], [8.967, 1.576, 5.838], [9.928, 1.412, 12.699], [4.511, 8.769, 7.381], [5.325, 8.739, 9.771], [7.072, 8.589, 7.688], [4.584, 9.181, 5.787], [9.394, 0.594, 10.29], [2.743, 0.717, 11.823], [1.116, 0.447, 8.137], [5.014, 1.884, 12.04], [8.209, 4.13, 6.528], [3.106, 8.949, 5.109], [8.449, 5.337, 15.707], [1.822, 5.715, 12.831], [6.876, 1.001, 10.504], [5.672, 9.797, 12.263], [8.014, 2.541, 6.76], [8.266, 6.064, 8.429], [8.444, 8.0, 11.479], [0.682, 6.831, 7.304], [0.907, 7.991, 6.225], [0.71, 9.779, 11.949], [5.755, 8.22, 12.562], [1.533, 2.036, 8.122], [9.785, 0.076, 11.785], [8.243, 2.182, 8.332], [1.691, 5.17, 10.232], [2.145, 10.183, 7.144], [6.48, 2.259, 6.353], [1.989, 10.034, 11.0], [10.131, 0.107, 7.574], [10.202, 5.732, 6.648], [7.264, 1.137, 13.23], [7.892, 6.78, 5.935], [8.597, 5.654, 6.879], [3.987, 2.076, 7.162], [8.492, 9.428, 5.697], [9.365, 6.683, 11.043], [1.691, 4.528, 11.74], [3.826, 6.517, 9.512], [8.576, 2.954, 10.914], [5.31, 1.259, 6.794], [0.48, 10.253, 5.138], [3.606, 1.967, 9.758], [3.064, 2.584, 8.36], [1.369, 10.478, 9.614], [4.625, 7.361, 11.828], [2.675, 5.5, 8.995], [4.12, 7.821, 10.381], [9.008, 3.88, 15.11], [3.92, 9.473, 21.131], [5.288, 3.425, 16.198], [2.282, 8.438, 22.972], [4.684, 6.964, 20.146], [5.719, 8.72, 20.63], [5.461, 7.898, 14.128], [9.28, 8.438, 22.97], [1.349, 7.913, 18.062], [2.247, 5.594, 20.602], [4.032, 8.112, 24.785], [1.574, 7.246, 19.906], [2.284, 7.837, 14.094], [9.392, 6.112, 19.644], [2.277, 0.465, 22.77], [1.21, 4.395, 16.974], [2.55, 4.531, 18.882], [0.15, 8.729, 16.562], [5.781, 3.186, 22.97], [5.866, 3.006, 19.81], [9.282, 3.19, 22.974], [5.91, 5.263, 20.475], [5.515, 9.077, 18.8], [4.03, 0.419, 24.725], [0.53, 5.671, 24.735], [4.032, 9.551, 23.254], [10.454, 3.788, 18.413], [7.531, 5.67, 24.73], [2.282, 3.19, 22.969], [7.884, 3.0, 15.871], [7.457, 9.704, 21.122], [3.641, 1.695, 20.92], [3.727, 2.919, 19.484], [0.533, 2.86, 24.784], [9.254, 8.611, 19.499], [5.78, 6.965, 24.36], [0.53, 9.553, 23.255], [6.827, 4.548, 16.8], [7.529, 2.86, 24.786], [0.505, -0.445, 21.148], [0.53, 8.113, 24.784], [9.278, 0.466, 22.774], [4.046, 4.478, 21.022], [5.007, 7.356, 17.977], [7.209, 7.163, 20.127], [1.751, -0.584, 18.683], [9.177, 0.012, 20.513], [9.526, 7.21, 16.03], [9.28, 6.966, 24.361], [9.282, 5.717, 22.776], [4.032, 5.67, 24.732], [5.78, 1.714, 24.36], [5.778, 0.465, 22.774], [0.53, 0.42, 24.727], [2.426, 0.194, 20.709], [7.529, 8.111, 24.785], [0.667, 4.424, 21.083], [5.778, 5.713, 22.777], [5.954, 6.366, 16.044], [9.281, 1.714, 24.36], [2.28, 6.967, 24.364], [7.771, 3.677, 18.483], [3.157, 7.538, 17.485], [0.531, 4.305, 23.261], [5.782, 8.436, 22.968], [4.032, 4.303, 23.259], [7.531, 0.419, 24.731], [9.463, 4.153, 20.032], [7.531, 4.302, 23.259], [2.279, 5.717, 22.78], [2.281, 1.715, 24.356], [7.532, 9.553, 23.257], [4.03, 2.861, 24.784], [2.086, 5.61, 15.338], [5.757, 5.398, 18.412], [4.142, 1.323, 15.383], [0.379, 6.271, 17.28], [2.787, 3.266, 16.304], [10.559, 6.71, 14.364], [6.985, 1.212, 18.358], [1.147, 1.076, 16.822], [7.625, 4.544, 21.11], [5.677, 8.716, 16.399], [1.948, -0.196, 14.718], [8.33, 2.107, 20.272], [10.053, 0.662, 18.758], [10.522, 3.678, 15.546], [0.995, 0.767, 18.26], [8.511, 7.293, 19.273], [6.832, 0.679, 15.699], [1.612, 6.499, 14.209], [4.063, 2.463, 16.373], [7.192, 2.403, 19.212], [7.754, 8.025, 15.153], [8.134, 7.173, 17.781], [6.282, 7.743, 15.414], [1.776, 1.714, 19.249], [4.214, 1.914, 17.816]]}, "run_times": ["melt and quench of 2 cells with the learned potential PET-MAD, 64 runs (169 atoms): 2,009 to 7,471 s each on 4 vCPUs (AMD EPYC, Intel Xeon).", "r²SCAN relaxation, 128 runs (169 atoms): 152 to 1,384 s each on 16 vCPUs (AMD EPYC, Intel Xeon).", "HSE06 single point, 4 runs (169 atoms): 619 to 763 s each on 16 vCPUs (AMD EPYC)."]}